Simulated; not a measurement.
{"formula": "ICl3", "space_group": "P2_1/c", "property": "point defect", "of": {"defect": "Se on Cl's site", "site": ["Cl", "4e", 0.2936, 0.0775, 0.3212]}, "method": {"name": "r²SCAN+rVV10 supercell at one k-point, searched from several starting structures in PBEsol, corrected for its size, and set against HSE06's band edges", "program": "VASP 6.6.1, with our DFT code for the band edges and the permittivity, and pydefect 0.10.1 for the correction", "known_error": "Twenty-four acceptors' levels were 0.26 eV from measured ones on average, and mostly too deep; formation energies were 0.5 eV off for Schottky and Frenkel pairs, nearly all in halides, and a like calculation of neutral oxygen vacancies was 0.8 eV off."}, "notes": ["The remaining notes are on the crystal's structure and ground state.", "The gap of a halide in r²SCAN+rVV10 is typically 25 to 35% too narrow, by our tests."], "caution": "Some of these results are doubtful; see the notes after them.", "structure": {"cell": {"a": 5.685, "b": 12.338, "c": 7.247, "beta": 108.73}, "sites": [["I", "4e", 0.0509, 0.1597, 0.0186], ["Cl", "4e", 0.2517, 0.7474, 0.3042], ["Cl", "4e", 0.2936, 0.0775, 0.3212], ["Cl", "4e", 0.2935, 0.0869, 0.8313]], "relaxed_in": "r²SCAN+rVV10", "starting_structure": "a guess, made by putting other elements into another crystal's structure, and relaxing or resizing it with learned potentials"}, "values": {"host_band_gap_eV": 2.89, "stable_charges": [1, 0, -1], "transition_levels": [{"charges": "+1/0", "above_valence_band_eV": 0.96, "below_conduction_band_eV": 1.93}, {"charges": "0/-1", "above_valence_band_eV": 1.66, "below_conduction_band_eV": 1.23}], "formation_energy_with_fermi_level_at_valence_band_top_eV": {"+1": 2.33, "0": 3.29, "-1": 4.95}, "formation_energy_with_fermi_level_in_mid_gap_eV": 3.29, "growth_for_these_energies": {"chemical_potentials_from_elements_at_0_K_eV": {"Se": -2.13, "Cl": -0.12}, "in_equilibrium_with": ["I₂ gas at 1000 K and 1 bar", "solid SeCl₄ from the Materials Project"]}, "unpaired_electrons": {"+1": 0, "0": 1, "-1": 0}, "capture_of_a_carrier": {"charge_before": -1, "captures": "hole", "zero_phonon_line_eV": 1.66, "relaxation_energy_eV": 0.6, "mean_phonon_energy_meV": null, "huang_rhys_factor": null, "classical_barrier_to_nonradiative_capture_eV": null, "emission_peak_if_radiative_eV": 1.06, "emission_width_at_300_K_eV": 0.42}}, "ground_state": {"method": "r²SCAN+rVV10", "program": "our DFT code", "energy_above_hull_meV_per_atom": 0, "magnetic_order": "none"}, "notes_on_the_results": {"notes": ["Charges from +1 to −1 were calculated, in a supercell of 48 atoms whose images lie 10.5 Å apart. There, at one mean-value k-point, away from Γ, VASP relaxed twelve defect structures with PBEsol, and then, with r²SCAN+rVV10, the best at each charge that the defect held. A relaxation stops, often at its first step in the second functional, once it is predicted to gain under 4 meV more in the first or 8 meV in the second, and that gain is counted. One that runs out of steps may have up to 50 meV left. The size correction (after Kumagai and Oba) uses a static permittivity of 4.5 to 11.6 by axis. Of three sites it is on the one that is lowest at a charge of −1, by 0.19 and 0.52 eV in PBEsol. Its other charges were started only there, and on another site its levels may differ.", "Aligned by the mean electrostatic potential, HSE06's valence-band top lies 0.50 eV below r²SCAN+rVV10's, and its conduction-band bottom 0.27 eV above r²SCAN+rVV10's, whose gap is 2.12 eV with the supercell's settings. These values leave out spin–orbit coupling, which narrows the ground state's gap by 0.02 eV. Unless it is said below, a deep level stays put while those edges move, so its depth changes by that edge's shift.", "At a charge of −1, it has 1 Cl at 2.17 Å, where Cl had 1 I at 2.41 Å (of which 1 I is now 2.66 Å away), and lies 0.4 Å off the site, and one Cl atom has moved 1.2 Å towards the defect's site. At a charge of 0, with one unpaired electron and 81% of the atoms' spin on one I and one Cl, it has 1 Cl at 2.18 Å and 1 I at 2.57 Å, where Cl had 1 I at 2.41 Å, and one Cl atom has moved 2.3 Å towards the defect's site. At a charge of +1, it has 1 Cl at 2.22 Å and 1 I at 2.58 Å, where Cl had 1 I at 2.41 Å, and one Cl atom has moved 2.0 Å towards the defect's site.", "By these energies the crystal can't form from Cl₂ and I₂ at 1000 K and 1 bar (−1.20 eV for Cl and −1.06 eV for I), so the growth that needs the least of those gases is taken, whether or not it is the best.", "At a charge of −1 the defect can capture a hole from the valence-band top, which frees 1.66 eV. The atoms then rearrange, by 18.6 amu^½ Å in mass-weighted distance, and give 0.60 eV to phonons, so the emission peaks at 1.06 eV. Of that relaxation, 0.11 eV is the correction for the cell's size, mostly for the ions' polarisation beyond it. The motion and its forces are only those within the cell. An atom moves by 1.5 Å or more, so that distance is too long if a like site lies nearer. By the forces that set off that motion, the phonons' mean energy is 13 meV, and so the Huang–Rhys factor is 46. That makes the band 0.21 eV wide at half its height in the cold, and 0.42 eV at 300 K. The two states' parabolas cross 0.47 eV up, which is the classical barrier to capture without light. Any error in HSE06's gap passes into these energies. One pair of parabolas doesn't describe so long a move, so the phonons' energy, the Huang–Rhys factor and the barrier can't be trusted. The hole is taken from its band's edge, though by this method it first traps itself in this crystal, by perhaps 0.30 eV, which would lower the zero-phonon line by as much. In our tests in GaN, this method's emission peaks were 0.15 to 0.9 eV too low.", "At a charge of +1 and −1 at least one starting structure didn't settle, or rearranged the whole cell, and is left out.", "Only the nearest neighbours are listed, so longer bonds may be left out. HSE06 often makes so wide a gap too narrow, by a few tenths of an eV or, in the widest, by over 2 eV, so levels may lie further from one edge or both than is given, and one just inside the true gap may be missed. The edges' error also passes into the formation energies of charged states, and of those with a shallow or localised carrier."]}, "run_times": {"this_property": ["Our DFT code, r²SCAN single point (16 atoms, 24 k-points): 18 s on 4 vCPUs (Intel Xeon).", "Our DFT code, r²SCAN single point (16 atoms, 90 k-points): 13 s on 16 vCPUs (Intel Xeon).", "Our DFT code, r²SCAN single point with band energies, 4 runs (16 atoms, 24 k-points): from 7 s (bands at 42 k-points) to 12 s (bands at 72 k-points) on 16 vCPUs (Intel Xeon), summing to 37 s.", "Our DFT code, r²SCAN single point with band energies, 3 runs (16 atoms): from 28 s to 29 s (both of those: 24 k-points, bands at 15 k-points) on 4 vCPUs (Intel Xeon), summing to 85 s.", "Our DFT code, HSE06 single point with band energies (16 atoms, 24 k-points, bands at 4 k-points): 95 s on 32 vCPUs (Intel Xeon).", "Our DFT code, r²SCAN DFPT Γ-point phonons, permittivity and Born charges with their ground state (16 atoms, 40 k-points, further k-points of its own for the field's response): 80 s on 16 vCPUs (Intel Xeon).", "pydefect, finite-size charge corrections, 11 runs: 1 to 2 s each on 4 vCPUs (AMD EPYC), summing to 21 s.", "Its runs, timed or not, include those on the perfect crystal, and any on an element, but not those behind its hull of competing phases."]}}